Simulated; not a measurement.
{"step": "AlHI2* → AlI2* + H*", "face": "γ-TiAl(110)", "about": "Part of a network of reactions for the thermal atomic layer deposition of TiAl on itself. The slab was cut from the crystal at rev-vdW-DF2's lattice (a = 2.808, c = 4.064 Å), and is 8.4 Å thick, with its lowest 57% of atoms held and Al outermost. Its indices are those of the usual four-atom cell, whose a is √2 times that one. In rev-vdW-DF2 it had the lowest surface energy, by only 1 to 3%, of 8 endings of 5 low-index faces that aren't polar, each in its smallest cell, at chemical potentials midway between those of the film's equilibria with its two neighbouring solids. In rev-vdW-DF2's tests of this slab with Cl, CO and an adatom, a finer k-mesh than the energies' moved an energy of adsorption by up to 0.02 eV (1.3%), a wider cell (where the site was the same) by 0.02 eV (1.4%), and more held layers by 0.09 eV (6.0%), where the percentages are of those energies' mean size. The film is taken to be this form of the crystal, though it may grow in another, or be amorphous. The clean slab has no moment in rev-vdW-DF2, but r²SCAN+rVV10 has a magnetic state that is 5 meV an atom lower, which isn't used.", "method": "Plane-wave PAW DFT in our DFT code. rev-vdW-DF2 made the structures and vibrations, from starts that learned potentials proposed, and r²SCAN+rVV10, optB88-vdW and RPBE are single points on those structures. optB88-vdW is close kin to rev-vdW-DF2, so their agreement shows little, and RPBE has no dispersion, so it binds large fragments too weakly. A star marks what is adsorbed. Each fragment is alone in its cell on a clean face, where a film that grows is crowded and rough. Energies are electronic, with no zero-point energy unless they say so. The slab is Al48Ti36, with its lowest 48 atoms held, in a cell of 1.37 nm² by 25 Å, with a dipole correction. Its k-mesh is 2×2 shifted for structures and 3×3 for energies, which are extrapolated from a Gaussian smearing of 0.2 eV. Each energy had a search for lower electronic states. rev-vdW-DF2's also tested for a magnet, and the other methods have spin only where it found one. Wavenumbers are with the slab held still, so by the reduced mass the stretch of a bond to one of its atoms is too low, by up to about half where that atom is much the lighter. Reactants and products are each at their lowest found, and apart, from runs that aren't among those timed here. Free molecules and solids were relaxed in rev-vdW-DF2 too, in cells and meshes of their own, and each method has one cutoff for them and the slab. Atoms count as bonded within 1.22 times the sum of their covalent radii plus 0.1 Å, and hollows of different stacking aren't told apart.", "search": "The learned potential PET-MAD began 18 scans and 40 guesses with the bonds half made, and refined the lowest, which it also tried at 24 other places. Another learned potential climbed from 32 copies of the lowest tops. DFT tried 2 of the lowest paths, and a lower one may exist. Moves between sites and conformers are taken to be faster than the step. One calculator jumped between all these structures, which is the likely cause of any warning on its trajectory's energy.", "known_errors": ["Against 15 barriers of small molecules on Ru, Rh, Ir and NiAl, derived from measurements (three are those of functionals that match molecular beams, one of them RPBE), the mean absolute error was 0.41 eV (46% of the mean size) in rev-vdW-DF2, 0.50 (55%) in r²SCAN+rVV10, 0.35 (39%) in optB88-vdW and 0.16 (18%) in RPBE. On average rev-vdW-DF2 put the 7 from the gas 0.56 eV (77%) too low, the 5 splittings on the surface 0.29 eV (31%) too low and the 3 recombinations 0.28 eV (22%) too high. In rev-vdW-DF2, 29 differences between them of over 0.2 eV (0.87 on average) were 58% off, and 86% had the right sign. So rev-vdW-DF2 missed our pass mark (0.2 eV and 25%, with differences under 50% off and 85% right in sign). RPBE met it. Trends between faces are barely tested. No measured case had a halogen, a precursor or a large ligand, or was on Mo or a silicide.", "In all 26 whole reactions that were checked against tabulated enthalpies (of metal halides, carbonyls and RuO₄), all four methods put the way from the gaseous precursor to the film too far uphill, by a mean 1.6 to 1.9 eV a molecule (47% to 57% of the mean size). Their spread doesn't show this error, and how it's shared among the steps is unknown.", "A random 162 steps were searched again on PET-MAD alone, about three times as hard and from another seed. In rev-vdW-DF2 its top was over 0.1 eV lower (about 14% of a typical barrier) in 24, and that much higher in 11. Only 10 of the lower ones were converged saddles that lead to the products, and those were at most 0.5 eV lower.", "As a test of the program alone, VASP made r²SCAN+rVV10 single points on the same structures for 1099 steps of smaller fragments without spin. Its barriers differed from our DFT code's by a mean 0.004 eV (0.6% of their mean size), and by at most 0.03."], "outcome": "The top is a saddle that was converged on DFT's forces, with a negative curvature along its mode. DFT relaxations from its two sides gave the structures before and after it. Those could stop at 0.05 eV/Å, so either may be a shelf and no true minimum.", "top_above_the_reactants_eV": {"rev-vdW-DF2": 0.13, "r²SCAN+rVV10": 0.18, "optB88-vdW": 0.19, "RPBE": 0.23, "range": "0.10 eV, 55% of their mean size (0.06 eV without RPBE)"}, "top_above_the_free_molecule_eV": {"rev-vdW-DF2": -2.15, "r²SCAN+rVV10": -2.31, "optB88-vdW": -2.06, "RPBE": -1.31, "range": "1.00 eV, 51% of their mean size (0.25 eV without RPBE)", "signs": "agree"}, "reaction_energy_eV": {"rev-vdW-DF2": -0.47, "r²SCAN+rVV10": -0.49, "optB88-vdW": -0.43, "RPBE": -0.39, "range": "0.10 eV, 22% of their mean size (0.06 eV without RPBE)", "signs": "agree"}, "rates": {"about": "By transition-state theory, at kT/h over the highest in free energy of the top and the two sides, with no tunnelling, diffusion or count of equivalent paths. Where two fragments meet, a constant is per site, and is to be multiplied by both coverages. The adsorbate's atoms vibrate harmonically on a rigid slab, with imaginary modes and those under 50 cm⁻¹ raised to that, which understates the entropy of what is loosely bound.", "°C": [200, 300, 400], "forward": {"rev-vdW-DF2_zero_point_change_to_the_top_eV": -0.06, "rev-vdW-DF2_prefactor_over_the_top_at_300_°C_per_s": "6.4e+12", "log10_rate_constant_per_s": {"rev-vdW-DF2": [12.0, 12.2, 12.3], "r²SCAN+rVV10": [11.5, 11.8, 12.0], "optB88-vdW": [11.4, 11.7, 11.9], "RPBE": [10.9, 11.3, 11.6], "range": [1.1, 0.9, 0.7], "range_without_RPBE": [0.6, 0.5, 0.4]}}, "backward": {"rev-vdW-DF2_zero_point_change_to_the_top_eV": -0.05, "rev-vdW-DF2_prefactor_over_the_top_at_300_°C_per_s": "5.2e+12", "log10_rate_constant_per_s": {"rev-vdW-DF2": [6.7, 7.8, 8.6], "r²SCAN+rVV10": [6.1, 7.3, 8.1], "optB88-vdW": [6.7, 7.8, 8.6], "RPBE": [6.5, 7.7, 8.5], "range": [0.6, 0.5, 0.5], "range_without_RPBE": [0.6, 0.5, 0.5]}}, "from_the_gas": {"about": "Of an ideal gas that is trapped at every collision, and then either leaves or takes this step, on 15 sites a nm².", "collisions_per_site_and_s_at_10_Pa": [4800.0, 4400.0, 4000.0], "log10_chance_per_collision": {"rev-vdW-DF2": [0.0, 0.0, 0.0], "r²SCAN+rVV10": [0.0, 0.0, 0.0], "optB88-vdW": [0.0, 0.0, 0.0], "RPBE": [0.0, 0.0, 0.0], "range": [0.0, 0.0, 0.0], "range_without_RPBE": [0.0, 0.0, 0.0]}}}, "in_rev-vdW-DF2": {"apart": {"AlHI2*": "Al to 4 Al and 1 Ti; H to 1 Al; I to 1 Al (×2)", "AlI2*": "Al to 4 Al and 1 Ti; I to 1 Al (×2)", "H*": "H to 1 Al and 2 Ti"}, "along_the_path": {"before": {"eV_against_the_top_on_the_structures_mesh": -0.04, "parting_Al1–H2_Å": 1.82, "bonded": "Al to 2 Al and 2 Ti; H to 1 Ti; I to 1 Al (×2)"}, "top": {"eV_against_the_top_on_the_structures_mesh": 0.0, "parting_Al1–H2_Å": 2.25, "bonded": "Al to 2 Al and 2 Ti; H to 1 Al and 1 Ti; I to 1 Al (×2)"}, "after": {"eV_against_the_top_on_the_structures_mesh": -0.5, "parting_Al1–H2_Å": 4.05, "bonded": "Al to 4 Al and 1 Ti; H to 1 Al and 2 Ti; I to 1 Al (×2)"}}, "at_the_top": {"bonds_to_the_slab_Å": {"Al1–Al(s)": [2.63, 2.65], "Al1–Ti(s)": [2.69, 2.85], "H2–Ti(s)": [1.86], "H2–Al(s)": [1.9], "I3–Al(s)": [2.96], "I4–Al(s)": [2.87]}, "own_bonds_Å": {"Al1–I3": 2.68, "Al1–I4": 2.7}, "bader_charge_e": -1.55, "bader_charges_e": {"Al1": 0.57, "H2": -0.72, "I3": -0.7, "I4": -0.71}, "work_function_eV": {"clean": 4.29, "with_it": 4.52}, "d_band_centre_of_the_bonded_atoms_when_clean_eV": 1.13, "largest_move_of_a_slab_atom_Å": 0.38, "wavenumbers_cm-1": "122i 22 31 32 66 90 96 262 302 321 599 1261", "structure_Å": "Al1 0.00 0.00 1.25; H2 -0.58 -2.09 0.63; I3 2.01 -0.13 3.01; I4 -2.09 -0.28 2.94; Ti(s) -0.03 -1.63 -1.09; Ti(s) 0.00 1.09 -1.21; Al(s) 2.34 -0.29 0.07; Al(s) -2.37 -0.20 0.08; Al(s) -2.09 -3.06 0.00"}}, "notes": ["No barrier was sought between the gas and its adsorbed state."], "run_times": ["a search for a fragment's poses with the learned potential PET-MAD (88 atoms): 429 s on 16 vCPUs (AMD EPYC).", "a search for a step's saddles with the learned potential PET-MAD (88 atoms): 1,039 s on 16 vCPUs (Intel Xeon).", "rev-vdW-DF2 search for a saddle and its ends in our DFT code, with the learned potential PET-MAD choosing the steps (88 atoms): 710 s on 16 vCPUs (Intel Xeon).", "rev-vdW-DF2 relaxation of a slab in our DFT code (84 atoms): 24 s on 16 vCPUs (AMD EPYC).", "rev-vdW-DF2 single point on a slab in our DFT code, with a search for lower electronic states, 3 runs (84 to 88 atoms): 22 to 674 s each on 16 vCPUs (AMD EPYC, Intel Xeon).", "r²SCAN+rVV10 single point on a slab in our DFT code, with a search for lower electronic states, 2 runs (84 to 88 atoms): 85 to 174 s each on 16 vCPUs (AMD EPYC).", "optB88-vdW single point on a slab in our DFT code, with a search for lower electronic states, 2 runs (84 to 88 atoms): 35 to 66 s each on 16 vCPUs (AMD EPYC).", "RPBE single point on a slab in our DFT code, with a search for lower electronic states, 2 runs (84 to 88 atoms): 26 to 45 s each on 16 vCPUs (AMD EPYC).", "searches for saddles and their ends with a learned potential, and not DFT (88 atoms): 26 s on one shared H100.", "rev-vdW-DF2 force constants of an adsorbate by finite differences in our DFT code (88 atoms): 650 s on 16 vCPUs (Intel Xeon)."]}